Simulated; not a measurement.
{"formula": "As4O6", "space_group": "Fd-3m", "property": "band gap under pressure", "method": {"name": "r²SCAN+rVV10, from cells of slightly less and more volume with the shape and atoms relaxed, at 0 K", "program": "dft", "known_error": "In our tests of r²SCAN on nine mostly stiff crystals without moments, the gap's dE/d ln V was on average 1.0 eV from the measured one and its dE/dP 7 meV per GPa, though a soft crystal's error per GPa can be many times that."}, "notes": ["Its molecules, chains or layers are only weakly bound to one another, so the modulus, and any slope per GPa, is rough.", "The remaining notes are on the crystal's structure and ground state.", "A real form can lie above another if it is made at high pressure or temperature. DFT can also misrank two forms, as r²SCAN puts rutile above anatase, and hcp Co above bcc.", "In a crystal of molecules, the gap in r²SCAN+rVV10 was typically 35 to 45% narrower than by G₀W₀ in our tests."], "caution": "Some of these results are doubtful; see the notes after them.", "structure": {"origin_choice": 2, "cell": {"a": 10.925}, "sites": [["As", "32e", 0.2299, 0.2299, 0.2299], ["O", "48f", 0.3018, 0.125, 0.125]], "relaxed_in": "r²SCAN+rVV10", "starting_structure": "a measured one from the Crystallography Open Database"}, "values": {"gap_slope_with_pressure_meV_per_GPa": -11.1, "gap_slope_with_log_volume_eV": 0.16, "least_direct_gap_slope_with_log_volume_eV": 0.03, "hydrostatic_bulk_modulus_GPa": 14.6}, "measured": ["Measured: bulk modulus 7 GPa (synchrotron powder XRD equation of state)."], "ground_state": {"method": "r²SCAN+rVV10", "program": "dft", "energy_above_hull_meV_per_atom": 8, "band_gap_eV": 4.52, "magnetic_order": "none"}, "notes_on_the_results": {"notes": ["With 2% less and more volume (steps of 0.02 in ln V), and the shape and atoms relaxed, the pressure changes by +0.31 and −0.28 GPa, which is a bulk modulus of 14.6 GPa.", "The r²SCAN+rVV10 gap changes by −4 meV when squeezed and by +2 meV when stretched, so dE/d ln V is 0.16 eV and dE/dP is −11.1 meV per GPa.", "The least direct gap changes by −1 meV when squeezed and by 0 meV when stretched, so its dE/d ln V is 0.03 eV and its dE/dP is −1.8 meV per GPa.", "A slope of under 1 eV in the volume is within the method's error, so even its sign is unsure.", "The remaining notes are on the crystal's structure and ground state.", "The crystal lies 8 meV per atom above another structure of this formula, a measured one (COD 9009693) in space group P2_1/c, whose strongest bonds, judged by their lengths, form layers."]}, "run_times": {"this_property": ["r²SCAN+rVV10 relaxation in a fixed cell, 3 runs (20 atoms, 5×5×5 k-mesh): from 11 s (1 step) to 20 s (4 steps) on 16 vCPUs (Intel Xeon), summing to 51 s.", "r²SCAN+rVV10 single point with band energies, 3 runs (20 atoms, 3×3×3 k-mesh, bands at 12 k-points): 9 s each on 4 vCPUs (Intel Xeon), summing to 27 s.", "Together these used 15 vCPU-minutes."]}}